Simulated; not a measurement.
{"step": "Si–O + HCl → Si–Cl + H–O", "site": "one of the stack's own Si–O bonds", "place": "2.1 Å into the amorphous SiO₂ from interface 1, amorphous InGaZnO₄ under amorphous SiO₂", "stack": "amorphous SiO₂ on amorphous InGaZnO₄ (model 2)", "series": ["the reactions of one bond (at Si168–O207, one of the stack's own Si–O bonds) in a stack of amorphous SiO₂ on amorphous InGaZnO₄ (model 2), by the reagent", "the step X–Y + HCl → X–Cl + H–Y (X and Y are the bond's own atoms), at the bonds of one interface in a stack of amorphous SiO₂ on amorphous InGaZnO₄ (model 2), at interface 1, amorphous InGaZnO₄ under amorphous SiO₂"], "model": "The clean cell has 245 atoms and is 11.0 × 11.0 Å in the plane. It repeats 14 Å of amorphous InGaZnO₄ and 13 Å of amorphous SiO₂, with no vacuum. The periodic stack has 14 Å of amorphous InGaZnO₄ and 13 Å of amorphous SiO₂, with two abrupt interfaces and no hydrogen. Both glasses were melted and quenched together, with walls to keep their cations from mixing, on the learned potential NEP89, and then annealed on the learned potential PET-MAD, while a restraint kept the layers from polarising along the normal. This one was chosen from 8 that r²SCAN relaxed, by their energies, gaps, built-in fields and odd coordinations. r²SCAN aged it by keeping whichever of 280 local disturbances lowered it, and relaxed its atoms and its period at a fixed area. It is one model of many possible local structures.", "method": "Plane-wave PAW DFT in our DFT code, with waves that fade out about a cutoff of 510 eV and end at 561, the one k-point (¼, ¼, ¼) and 0.01 eV of Gaussian smearing. A model of springs sketched routes for this step, with its possible partners and the sides from which they meet. A learned potential followed those, and proposed 2 routes. The meta-GGA r²SCAN took a single point at each one's top, and relaxed the ends of the lowest 1, with all atoms free in a fixed lattice. It ran a climbing-image nudged elastic band of five inner images on 1 of them. The screened hybrid HSE06 then relaxed that route's ends and band again. The values in the double range-separated hybrid HISS are single points on HSE06's structures. The values in r²SCAN+rVV10 and the GGA RPBE are single points on r²SCAN's structures. The periodic images of each stage's fitted dipole are removed by this study's own model of layered dielectrics. Every functional's start, top and end were solved with a search for lower electronic states. This is one step at one site of one model, and another mechanism can be lower. The energies have no vibrations, tunnelling or temperature.", "known_errors": "Against 10 measured activation energies of H₂'s reaction with dangling bonds and of the H's loss, with zero-point terms, HSE06 was 0.35 eV off on average (16% of their size). That missed our marks, but beat predicting no change between like cases. The others' mean misses were: HISS 0.36 eV (17%), r²SCAN 0.39 eV (18%). At the Si and Ge of a channel, its barriers counted from H₂ in the gas were on average 0.33 eV too low (21%), and its energies to free an H atom 0.48 eV too high (18%). Some of the measured barriers count from H₂ dissolved in the oxide, which could move that first error by 0.1 eV (6%) either way. Those are all in Si, SiGe, SiC or SiO₂, and no other material's, passivant's or step's energy was checked. In 162 cases drawn at random, a wider search from another seed found a top over 0.1 eV lower in r²SCAN for 11, by up to 1.05 eV (65% of its barrier). In 124 cases, VASP's r²SCAN barrier on the same structures differed by 0.01 eV on average (0.9%).", "notes": ["In HSE06 and r²SCAN an atom over 5 Å away moves by over 0.4 Å between the ends, so the energies may include a change in the stack itself."], "conventions": "The reaction energy is the end's less the start's. Each is this route's own local minimum, with the reactants or the products side by side, and their lowest form can lie well under it. Atoms keep their numbers in the clean stack, but for added ones and the site's own H, which follow those, and z runs across the layers. Each near atom is given in one periodic image, so a bond may cross the cell's edge. An IAO charge is an atom's charge in our DFT code's intrinsic atomic orbitals.", "bonds_in_HSE06": {"broken": ["Si168–O207", "Cl246–H247"], "formed": ["Si168–Cl246", "O207–H247"]}, "barrier_eV": {"HSE06": 1.53, "HISS": 1.68, "r²SCAN": 1.53, "r²SCAN+rVV10": 1.54, "RPBE": 1.27}, "reverse_barrier_eV": {"HSE06": 0.37, "HISS": 0.36, "r²SCAN": 0.27, "r²SCAN+rVV10": 0.25, "RPBE": 0.42}, "reaction_energy_eV": {"HSE06": 1.15, "HISS": 1.32, "r²SCAN": 1.26, "r²SCAN+rVV10": 1.3, "RPBE": 0.85}, "eV over the neutral site alone and HCl in the gas": {"start": {"HSE06": 1.18, "HISS": 1.02, "r²SCAN": 0.87, "r²SCAN+rVV10": 0.54, "RPBE": 2.03}, "top": {"HSE06": 2.71, "HISS": 2.7, "r²SCAN": 2.41, "r²SCAN+rVV10": 2.08, "RPBE": 3.3}, "end": {"HSE06": 2.33, "HISS": 2.34, "r²SCAN": 2.14, "r²SCAN+rVV10": 1.83, "RPBE": 2.88}}, "agreement_of_the_functionals": {"spread_of_the_barrier": "0.41 eV, or 27% of HSE06's barrier", "all_give_the_reaction_energy_one_sign": true}, "paths": {"HSE06": {"distance_along_it_angstrom": [0.0, 0.93, 1.92, 2.76, 3.76, 5.22, 6.63], "uncorrected_energy_eV": [0.0, 0.13, 0.48, 0.81, 1.53, 1.25, 1.15], "lengths_angstrom": {"Si168–O207": [1.74, 1.75, 1.76, 1.81, 2.31, 2.83, 2.9], "Si168–Cl246": [3.28, 3.25, 3.26, 3.09, 2.83, 2.27, 2.22], "O207–H247": [3.25, 2.65, 2.08, 1.68, 1.03, 0.98, 0.98], "Cl246–H247": [1.3, 1.28, 1.27, 1.3, 1.83, 1.93, 1.91]}}, "r²SCAN": {"distance_along_it_angstrom": [0.0, 1.22, 1.58, 3.7, 4.97, 6.34, 7.89], "uncorrected_energy_eV": [0.0, 0.13, 0.09, 0.73, 1.53, 1.37, 1.26], "lengths_angstrom": {"Si168–O207": [1.74, 1.75, 1.75, 1.79, 2.46, 2.8, 2.89], "Si168–Cl246": [3.29, 3.2, 3.27, 3.18, 2.9, 2.32, 2.24], "O207–H247": [3.26, 2.83, 2.72, 1.78, 1.02, 0.99, 0.99], "Cl246–H247": [1.31, 1.28, 1.29, 1.29, 1.89, 1.94, 1.92]}}}, "hydrogen's_vibrations_in_r²SCAN": {"moving_atoms_with_all_others_held": ["H247"], "harmonic_modes_per_cm": {"start": [463, 691, 2493], "top": [912, 1073, 2597], "end": [671, 1094, 3188]}, "note": "The top's unstable mode needs atoms that are held here, so it isn't among these, and the top's zero-point term keeps a mode too many.", "zero_point_energy_to_add_eV": {"barrier": {"H": 0.058, "D": 0.041}, "reverse_barrier": {"H": -0.023, "D": -0.016}, "reaction_energy": {"H": 0.081, "D": 0.057}}}, "rates": {"about": "Estimates as (kT/h) exp(−barrier/kT), with any zero-point term above, and with no entropy or tunnelling. They are for atoms that already lie as at that end, so the supply of a reactant isn't in them. A barrier under 0.15 eV has none, nor has a path with no top between its ends, or an end that is held or that lies over a dip. The isotope ratio is from the harmonic partition functions of the modes above. An error of 0.1 eV is a factor of 18 at 125 °C, and of 6 at 400 °C.", "forward at 125 °C": {"log10_per_second": {"HSE06": -7.2, "HISS": -9.1, "r²SCAN": -7.2, "r²SCAN+rVV10": -7.3, "RPBE": -3.9}, "spread_in_decades": 5.2, "rate_over_that_with_D_for_every_moving_H": 0.7}, "forward at 400 °C": {"log10_per_second": {"HSE06": 1.3, "HISS": 0.1, "r²SCAN": 1.3, "r²SCAN+rVV10": 1.2, "RPBE": 3.2}, "spread_in_decades": 3.1, "rate_over_that_with_D_for_every_moving_H": 0.9}, "reverse at 125 °C": {"log10_per_second": {"HSE06": 8.5, "HISS": 8.7, "r²SCAN": 9.8, "r²SCAN+rVV10": 10.0, "RPBE": 7.9}, "spread_in_decades": 2.1, "rate_over_that_with_D_for_every_moving_H": 1.3}, "reverse at 400 °C": {"log10_per_second": {"HSE06": 10.5, "HISS": 10.6, "r²SCAN": 11.3, "r²SCAN+rVV10": 11.4, "RPBE": 10.2}, "spread_in_decades": 1.2, "rate_over_that_with_D_for_every_moving_H": 1.2}}, "electrons_in_HSE06": {"gap of amorphous InGaZnO₄, eV": 2.62, "start": {"iao_charges": {"Cl246": -0.19, "H247": 0.23, "Si168": 1.8, "O207": -0.86}, "localised orbitals over the valence edge of amorphous InGaZnO₄": [{"eV": -0.38, "spin": "both", "filling": 1.0, "largest_shares": {"Cl246": 0.33, "O134": 0.2}}]}, "top": {"iao_charges": {"Cl246": -0.41, "H247": 0.36, "Si168": 1.78, "O207": -0.77}, "localised orbitals over the valence edge of amorphous InGaZnO₄": [{"eV": -0.01, "spin": "both", "filling": 1.0, "largest_shares": {"Cl246": 0.35, "O134": 0.23, "O192": 0.14, "O183": 0.06}}]}, "end": {"iao_charges": {"Cl246": -0.26, "H247": 0.38, "Si168": 1.68, "O207": -0.78}}}, "ends_in_HSE06": {"start": [{"atom": "Cl246", "bonds_angstrom": {"H247": 1.3}}, {"atom": "H247", "bonds_angstrom": {"Cl246": 1.3}}, {"atom": "Si168", "bonds_angstrom": {"O134": 1.567, "O218": 1.593, "O193": 1.613, "O207": 1.737}, "bond_angles_degrees": [102.0, 103.6, 104.0, 113.8, 114.5, 118.7]}, {"atom": "O207", "bonds_angstrom": {"Si153": 1.669, "Si168": 1.737, "In28": 2.24}, "bond_angles_degrees": [114.6, 117.3, 126.7]}], "end": [{"atom": "Cl246", "bonds_angstrom": {"Si168": 2.223}}, {"atom": "H247", "bonds_angstrom": {"O207": 0.982}}, {"atom": "Si168", "bonds_angstrom": {"O134": 1.557, "O193": 1.597, "O218": 1.601, "Cl246": 2.223}, "bond_angles_degrees": [92.8, 95.3, 110.4, 115.0, 117.3, 124.3]}, {"atom": "O207", "bonds_angstrom": {"H247": 0.982, "Si153": 1.653, "In28": 2.162}, "bond_angles_degrees": [101.3, 110.3, 139.6]}]}, "near_atoms_in_HSE06_angstrom": {"start": {"H247": [-1.4, -0.32, 1.31], "O207": [1.31, -0.48, -0.47], "Cl246": [-1.43, 0.41, 0.24], "Si153": [2.02, 0.31, 0.82], "Si168": [0.6, -2.06, -0.46], "In28": [0.82, 0.74, -2.29], "O193": [0.57, -2.4, 1.12], "O182": [1.04, 0.44, 2.07], "O180": [-0.42, 2.26, -1.59], "O120": [-0.04, -0.92, -3.09], "O116": [-1.18, -1.22, 2.73], "O218": [1.63, -2.95, -1.29], "O195": [2.44, 1.8, 0.34], "O118": [-0.08, 3.2, 1.02], "O134": [-0.89, -2.23, -0.9], "Si143": [-0.54, -2.64, 2.24], "O185": [3.25, -0.57, 1.28], "In36": [-1.71, -2.21, -2.7], "O241": [2.64, 1.87, -2.18], "O95": [-3.34, 1.89, 1.72], "Si144": [2.66, 2.86, -0.87], "O204": [-4.02, 0.85, -0.85], "O140": [-1.83, -3.6, 1.88], "Si171": [-1.33, -0.36, 4.11], "O220": [-2.46, 0.78, 3.91], "Si154": [3.08, -3.41, -1.82]}, "top, those over 0.1 Å from the start": {"H247": [0.0, 0.0, 0.0], "O207": [1.0, -0.02, -0.24], "Cl246": [-1.69, -0.67, -0.2], "Si153": [2.05, 0.57, 0.95], "Si168": [0.62, -2.29, -0.5], "In28": [0.82, 0.84, -2.3], "O182": [1.22, 0.53, 2.29], "O180": [-0.51, 2.25, -1.55], "O120": [-0.05, -0.89, -2.95], "O116": [-1.09, -1.07, 2.77], "O218": [2.04, -2.29, -1.16], "O195": [2.51, 2.05, 0.52], "O134": [-0.46, -3.08, -1.26], "Si143": [-0.57, -2.49, 2.24], "O185": [3.3, -0.4, 1.04], "In36": [-1.75, -2.16, -2.55], "O241": [2.65, 1.9, -2.05], "O95": [-3.13, 1.92, 1.56], "Si144": [2.64, 2.98, -0.8], "O140": [-1.87, -3.44, 1.87], "Si171": [-1.36, -0.25, 4.13], "O220": [-2.53, 0.85, 3.88], "Si154": [3.15, -3.31, -1.83]}, "end, those over 0.1 Å from the start": {"H247": [0.42, 0.22, 0.2], "O207": [1.31, 0.38, -0.19], "Cl246": [-1.21, -0.63, -0.31], "Si153": [2.36, 0.88, 0.98], "Si168": [0.25, -2.3, -0.52], "O193": [0.51, -2.46, 1.04], "O182": [1.53, 0.61, 2.32], "O180": [-0.51, 2.31, -1.56], "O120": [-0.17, -0.88, -3.0], "O116": [-1.02, -1.04, 2.72], "O218": [1.63, -2.19, -1.32], "O195": [2.69, 2.41, 0.63], "O134": [-0.81, -3.24, -1.17], "Si143": [-0.54, -2.51, 2.26], "O185": [3.65, -0.04, 0.93], "In36": [-1.75, -2.31, -2.72], "O241": [2.65, 1.99, -2.0], "O95": [-3.07, 2.1, 1.45], "Si144": [2.68, 3.15, -0.82], "O204": [-3.78, 0.66, -0.83], "O140": [-1.87, -3.41, 1.9], "Si171": [-1.31, -0.2, 4.07], "O220": [-2.47, 0.9, 3.77], "Si154": [2.87, -3.17, -1.83]}}, "run_times": ["r²SCAN relaxation in our DFT code (245 atoms): 64 s on 16 vCPUs (AMD EPYC).", "r²SCAN single point with a search for lower states in our DFT code, 4 runs (245 to 247 atoms): 119 to 139 s each on 16 vCPUs (AMD EPYC).", "sketches of the reaction's routes from a model of springs: 3 s on 2 vCPUs (Intel Xeon).", "searches for saddles and their ends with a learned potential, and not DFT (247 atoms): 28 s on one shared H100.", "r²SCAN single point in our DFT code, 2 runs (247 atoms): 36 to 38 s each on 16 vCPUs (AMD EPYC).", "r²SCAN relaxation of a reaction's end in our DFT code, 2 runs (247 atoms): 73 to 153 s each on 16 vCPUs (AMD EPYC).", "r²SCAN elastic band in our DFT code (247 atoms): 1,105 s on 16 vCPUs (AMD EPYC).", "HSE06 relaxation in our DFT code (245 atoms): 499 s on 16 vCPUs (AMD EPYC).", "HSE06 single point with a search for lower states in our DFT code, 3 runs (245 to 247 atoms): 35 to 38 s each on one H200.", "HSE06 relaxation of a reaction's end in our DFT code, 2 runs (247 atoms): 348 to 362 s each on 16 vCPUs (AMD EPYC).", "HSE06 elastic band in our DFT code (247 atoms): 134 s on one H200.", "HSE06 single point with a search for lower states in our DFT code (247 atoms): 40 s on one H100.", "HISS single point with a search for lower states in our DFT code, 4 runs (245 to 247 atoms): 54 to 61 s each on one H200.", "RPBE single point with a search for lower states in our DFT code, 4 runs (245 to 247 atoms): 81 to 96 s each on 16 vCPUs (AMD EPYC).", "r²SCAN+rVV10 single point with a search for lower states in our DFT code, 4 runs (245 to 247 atoms): 104 to 127 s each on 16 vCPUs (AMD EPYC).", "r²SCAN displacements of hydrogen in our DFT code, 3 runs (247 atoms): 124 to 150 s each on 16 vCPUs (AMD EPYC)."]}